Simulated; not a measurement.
{"formula": "CoFeP4O12", "space_group": "C2/c", "property": "refractive index and optical absorption", "method": {"name": "r²SCAN+U by independent particles, moved to HSE06's gap, without excitons, local fields, phonons or spin–orbit coupling", "program": "dft", "known_error": "We have no test on magnets, and in our tests on 54 other crystals with direct gaps over 1.2 eV, it missed the refractive index measured below the gap by 3% on average."}, "notes": ["In a magnet one shift for all transitions is crude, and those within an ion's own shell, which colour many such crystals, are missing.", "The onsets share the error of HSE06's gap. In our tests on 44 magnetic insulators of 3d metals, HSE06 missed the measured gap, mostly an edge of absorption, by 0.7 eV on average, and was usually too wide.", "The remaining notes are on the crystal's structure and ground state.", "In our tests on oxides, the gap in r²SCAN with a U missed measured ones by 0.5 eV on average, and was about as often too wide as too narrow.", "r²SCAN+U can choose the wrong magnetic order, or give one to a crystal that really has none."], "structure": {"cell": {"a": 11.861, "b": 8.359, "c": 9.96, "beta": 118.56}, "sites": [["Co", "4c", 0.25, 0.25, 0], ["Fe", "4e", 0, 0.5524, 0.25], ["P", "8f", 0.01, 0.2348, 0.4773], ["P", "8f", 0.195, 0.0065, 0.6968], ["O", "8f", 0.0344, 0.3757, 0.4069], ["O", "8f", 0.0482, 0.2561, 0.918], ["O", "8f", 0.0756, 0.1093, 0.1538], ["O", "8f", 0.142, 0.1399, 0.5658], ["O", "8f", 0.2044, 0.4168, 0.824], ["O", "8f", 0.2322, 0.0761, 0.8479]], "relaxed_in": "r²SCAN+U (U = 2.3 eV on Co and 2.5 eV on Fe)", "starting_structure": "a guess, made by putting other elements into another crystal's structure, and relaxing or resizing it with learned potentials"}, "values": {"refractive_index_at_long_wavelengths": 1.64, "electronic_permittivity": 2.7, "refractive_index_at_589_nm": 1.66, "refractive_index_at_589_nm_by_polarisation": {"nearly perpendicular to the bc plane": 1.64, "along b": 1.65, "at 8° from c": 1.67}, "birefringence_at_long_wavelengths": 0.03, "birefringence_at_589_nm": 0.032, "abbe_number": 65, "onset_of_direct_absorption_at_1_per_μm_eV": 3.47, "onset_above_band_gap_eV": 0.01, "onset_of_direct_absorption_at_10_per_μm_eV": 7.38, "direct_absorption_at_589_nm_per_μm": 0, "efficiency_of_an_ideal_solar_cell_0.5_μm_thick_by_direct_absorption_percent": 0.2}, "ground_state": {"method": "r²SCAN+U", "program": "dft", "energy_above_hull_meV_per_atom": 0, "magnetic_order": "antiferromagnetic"}, "notes_on_the_results": {"notes": ["Every transition is moved up by 0.89 eV, which makes the least direct gap 3.47 eV, as in HSE06. That is also its band gap, to within 0.02 eV.", "The transition across r²SCAN+U's least direct gap is forbidden or nearly so: its Kane energy 2|p|²/m is under 0.01 eV. No transition at that point up to 3.0 eV higher has a mean Kane energy of 1 eV.", "Some polarisation reaches 1 per μm at 3.47 eV, and each has done so by 5.24 eV. But they don't all reach it at once until 6.09 eV."]}, "run_times": {"this_property": ["HSE06 single point with band energies (72 atoms, 8 k-points, bands at 5 k-points, spin-polarised): 3.1 min on 32 vCPUs (AMD EPYC).", "r²SCAN+U single point with independent-particle optics (72 atoms, 60 k-points, 235 empty bands, spin-polarised): 39 min on 32 vCPUs (AMD EPYC).", "r²SCAN+U single point with independent-particle optics (72 atoms, 60 k-points, 1 k-point for the optics, 146 empty bands, spin-polarised): 8.7 min on 16 vCPUs (AMD EPYC).", "Together these used 25 vCPU-hours."]}}